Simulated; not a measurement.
{"formula": "Ni14CuAs", "space_group": "Amm2", "property": "magnetic ground state among collinear orders", "method": {"name": "r²SCAN", "program": "dft", "known_error": "On metals of V to Ni other than oxides and halides in our tests, it told rightly whether a magnet has a net moment or is an antiferromagnet in 82 of 96, made strong magnets' net moments 14% too large on average, and gave moments to 13 of 22 that have no magnetic order. Its competing phases and elements may have used any of our builds. Put on one zero, their energies agreed within 0.13 meV per atom in nine of ten, but about one magnetic run in fifty ended in another state."}, "notes": ["The moments are spins alone, and a site's is that within a sphere whose radius is about 0.4 of its atom's shortest bond.", "A label such as Ni1 counts that element's sites, in the structure's order.", "Moments that are too large can reverse the polarisation's sign, as they do in iron.", "In our tests r²SCAN made most magnetic metals' net moments too large, a few by over half. A weak moment can be several times too large, and even a large one may not be real."], "caution": "Some of these results are doubtful; see the notes after them.", "values": {"magnetic_order": "ferromagnetic", "kind_of_order_is_decided_in_this_method": true, "net_moment_μB_per_formula_unit": 8.69, "magnetisation_T": 0.59, "site_moments_μB": {"Ni1": 0.81, "Ni2": 0.79, "Ni3": 0.76, "Ni4": 0.71, "Ni5": 0.8, "Ni6": 0.4, "Ni7": 0.65}, "spin_polarisation_at_fermi_level_percent": -66, "list_of_orders": [{"order": "parallel spins", "energy_meV_per_magnetic_atom": 0}, {"order": "spins opposed in all of the Ni4–Ni4 pairs at 4.09 Å (0.7 μB on only 6/7 of the Ni)", "energy_meV_per_magnetic_atom": 6.3}, {"order": "no moments", "energy_meV_per_magnetic_atom": 75}]}, "structure": {"cell": {"a": 8.121, "b": 4.972, "c": 8.537}, "sites": [["Ni", "2a", 0, 0, 0], ["Ni", "2a", 0, 0, 0.5004], ["Ni", "4c", 0.2458, 0, 0.1675], ["Ni", "4c", 0.2479, 0, 0.6674], ["Ni", "4d", 0, 0.2494, 0.7502], ["Ni", "4e", 0.5, 0.2499, 0.0848], ["Ni", "8f", 0.2472, 0.2495, 0.4182], ["Cu", "2b", 0.5, 0, 0.3346], ["As", "2b", 0.5, 0, 0.8369]], "relaxed_in": "r²SCAN", "starting_structure": "a calculated one from the Alexandria database"}, "ground_state": {"method": "r²SCAN", "program": "dft", "energy_above_hull_meV_per_atom": 55}, "notes_on_the_results": {"notes": ["By their coarse meshes of k-points, the list's energies can be several meV off.", "The polarisation is averaged over about 0.1 eV, and is negative since it favours the minority spin.", "This is the lowest state found from 14 collinear starts. The list's distances and energies, per Ni, are from rougher runs with fewer k-points, on the structure relaxed from parallel spins. With the two compared states relaxed and with the full k-points, the best other state lies 5.9 meV per Ni higher."]}}